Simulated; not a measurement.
{"formula": "Rb2AuNbS4", "space_group": "Fddd", "property": "band gap", "method": {"name": "HSE06, without phonons or spin–orbit coupling, but for the values that name the coupling", "program": "dft", "known_error": "In our tests on 150 semiconductors to which it gave 1 to 4 eV, HSE06 missed the measured gap by 0.3 eV on average, and was up to about 1 eV too narrow in ionic ones."}, "notes": ["HSE06's band edges were sought on its k-mesh, at points where the ground state's bands lie at or near their edges, and where its own levels pointed to a narrower gap. So a place that symmetry doesn't fix is usually taken from those bands, and is only rough.", "The change that spin–orbit coupling makes to the gap is from HSE06 made self-consistent with it.", "Coordinates of k are in the reciprocal axes of the conventional cell."], "structure": {"origin_choice": 2, "cell": {"a": 5.773, "b": 13.459, "c": 23.42}, "sites": [["Rb", "16g", 0.125, 0.125, 0.302], ["Au", "8a", 0.125, 0.125, 0.125], ["Nb", "8b", 0.125, 0.125, 0.625], ["S", "32h", 0.0983, 0.2726, 0.8184]], "relaxed_in": "r²SCAN+rVV10", "starting_structure": "a calculated one from the Alexandria database"}, "values": {"band_gap_eV": 2.35, "gap_type": "indirect", "valence_top_at": "near k = (0.57, 0, 0)", "conduction_bottom_at": "Γ", "least_direct_gap_eV": 2.57, "least_direct_gap_at": "near k = (0.52, 0, 0)", "band_gap_with_spin_orbit_eV": 2.34, "least_direct_gap_with_spin_orbit_eV": 2.55}, "ground_state": {"method": "r²SCAN+rVV10", "program": "dft", "energy_above_hull_meV_per_atom": 33, "band_gap_eV": 1.75, "band_gap_with_spin_orbit_eV": 1.74, "magnetic_order": "none"}, "run_times": {"this_property": ["HSE06 single point with band energies, 2 runs (16 atoms): 12 s (12 k-points, bands at 2 k-points) and 36 s (30 k-points, bands at 6 k-points) on 16 vCPUs.", "HSE06+SOC single point with band energies (16 atoms, 12 k-points, bands at 2 k-points): 2.2 min on 32 vCPUs (Intel Xeon).", "Together these used 84 vCPU-minutes."]}}